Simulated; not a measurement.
{"formula": "Ag2AlSbS4", "space_group": "P1", "property": "refractive index and optical absorption", "method": {"name": "r²SCAN by independent particles, moved to HSE06's gap, without excitons, local fields, phonons or spin–orbit coupling", "program": "dft", "known_error": "In our tests on 54 crystals with direct gaps over 1.2 eV, it missed the refractive index measured below the gap by 3% on average, while Abbe numbers were about a quarter too high, and absorption near the edge was often only half the measured."}, "notes": ["Local fields, which are strong in a molecule or a molecular ion, would lower the index most along its bonds, and can halve the birefringence. If p, d or f levels of Sb form a band edge, spin–orbit coupling mixes them, which can brighten a weak or forbidden transition, though not one that parity forbids, and can shrink the spread between polarisations.", "The onsets share the error of HSE06's gap. In our tests on 80 compounds of Cu or Ag, HSE06 missed the measured gap by 0.35 eV on average, and was usually too narrow.", "Coordinates of k are in the reciprocal axes of the conventional cell.", "The remaining notes are on the crystal's structure and ground state.", "r²SCAN puts Cu's and Ag's filled d levels too high, so such a compound's gap is typically 0.6 to 1.1 eV too narrow, and can close."], "caution": "Some of these results are doubtful; see the notes after them.", "values": {"refractive_index_at_long_wavelengths": 2.7, "electronic_permittivity": 7.26, "refractive_index_at_589_nm": 3.06, "refractive_index_at_589_nm_by_polarisation": {"at 36° from c": 2.84, "at 51° from a": 2.91, "at 49° from b": 3.39}, "birefringence_at_long_wavelengths": 0.349, "birefringence_at_589_nm": 0.556, "abbe_number": null, "onset_of_direct_absorption_at_1_per_μm_eV": 2.19, "onset_above_band_gap_eV": 0.34, "onset_of_direct_absorption_at_10_per_μm_eV": 2.77, "direct_absorption_at_589_nm_per_μm": 0, "efficiency_of_an_ideal_solar_cell_0.5_μm_thick_by_direct_absorption_percent": 14.6}, "structure": {"cell": {"a": 5.236, "b": 6.054, "c": 6.689, "alpha": 107.03, "beta": 114.08, "gamma": 91.05}, "sites": [["Ag", "1a", 0, 0, 0], ["Ag", "1a", 0.1955, 0.7366, 0.4715], ["Al", "1a", 0.7228, 0.2646, 0.52], ["Sb", "1a", 0.5446, 0.5144, 1.0092], ["S", "1a", 0.0645, 0.5931, 0.7588], ["S", "1a", 0.3604, 0.3904, 0.2597], ["S", "1a", 0.5554, 1.1181, 0.7234], ["S", "1a", 0.8178, 0.9659, 0.2942]], "relaxed_in": "r²SCAN", "starting_structure": "a calculated one from the Alexandria database"}, "ground_state": {"method": "r²SCAN", "program": "dft", "energy_above_hull_meV_per_atom": 92, "magnetic_order": "none"}, "notes_on_the_results": {"notes": ["Every transition is moved up by 0.53 eV, which makes the least direct gap 2.17 eV, as in HSE06. The band gap in HSE06 is 1.84 eV, and without phonons nothing is absorbed between the two.", "The transition across r²SCAN's least direct gap, at a point near k = (0.04, 0.03, −0.17), is weak: its Kane energy 2|p|²/m is 0.45 eV, as a mean over polarisations. The first transition at that point whose mean Kane energy is 1 eV or more lies 1.30 eV higher.", "Some polarisation reaches 1 per μm at 2.17 eV, and at 2.50 eV all of them do, a spread of 0.34 eV. The first polarisation lies at 44° from c and the last at 24° from a, 79° apart.", "Up to 9 eV, the mean ε₂, smoothed by 0.1 eV, has peaks of 10 at 3.7 eV and 8.0 at 7.1 eV.", "The mean index rises by 0.4232 from 656 to 486 nm, for an Abbe number of 4.9, which doesn't count, since the crystal absorbs at or near those wavelengths.", "Sunlight (AM1.5G) offers 18.4 mA/cm² above the band gap of 1.84 eV, of which a film 500 nm thick on a mirror, with no reflection at its front, absorbs 10.3 by direct transitions. With only the radiative loss of a perfect absorber with that gap, a film's efficiency would be 14.6%. With so indirect a gap a real film also absorbs with a phonon's help, as silicon does, and could be far more efficient.", "Spin–orbit coupling, which is left out, narrows the least direct gap by 0.07 eV, and may move the onsets by as much. The absorption at 589 nm could then be much stronger.", "The remaining notes are on the crystal's structure and ground state.", "The crystal's relaxation moved far from the starting structure."]}, "run_times": {"this_property": ["HSE06 single point with band energies (8 atoms, 100 k-points, bands at 10 k-points): 29 s on 16 vCPUs (AMD EPYC).", "r²SCAN single point with independent-particle optics (8 atoms, 120 k-points, 60-point k-mesh for the optics, 75 bands, k·p interpolation between the k-points): 52 s on 4 vCPUs (AMD EPYC).", "r²SCAN single point with independent-particle optics (8 atoms, 120 k-points, 1 k-point for the optics, 15 empty bands): 28 s on 4 vCPUs (AMD EPYC).", "Together these used 13 vCPU-minutes."]}}